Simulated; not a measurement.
{"formula": "La7Y3", "space_group": "Immm", "property": "Bader charges", "method": {"name": "r²SCAN, with Bader's analysis of the density", "program": "our DFT code", "known_error": "In our tests on over 100 crystals, our DFT code's and VASP's mean charges of an element differed by 0.01 e in the median, and by about 0.3 e at most, in perchlorates, where our DFT code's match a calculation with all the electrons."}, "notes": ["Sites are numbered by element in the order of the structure's list, and are given only where an element's atoms differ by 0.05 e or more.", "A Bader charge is not an oxidation state: in a salt it's usually smaller, and in an alloy it also counts how the atoms share the space.", "Our own script averages the atoms' charges, and gives any maximum of the density on a bond between two like atoms of a non-metal or metalloid to those atoms.", "The remaining notes are on the crystal's structure and ground state.", "r²SCAN can give a metal moments that are too large, or that the real one lacks, and can choose the wrong order."], "caution": "Some of these results are doubtful; see the notes after them.", "values": {"mean_charges_e": null}, "structure": {"cell": {"a": 5.687, "b": 7.34, "c": 17.719}, "sites": [["La", "2a", 0, 0, 0], ["La", "4j", 0.5, 0, 0.3008], ["La", "8l", 0, 0.2448, 0.3947], ["Y", "2d", 0.5, 0, 0.5], ["Y", "4i", 0, 0, 0.1996]], "relaxed_in": "r²SCAN", "starting_structure": "a calculated one from the Alexandria database"}, "ground_state": {"method": "r²SCAN", "program": "our DFT code", "energy_above_hull_meV_per_atom": 57, "magnetic_order": "antiferromagnetic"}, "notes_on_the_results": {"notes": ["A run for this analysis departs from the ground state's: a moment differs by 0.25 μB. So one of the two isn't converged, or they are in different states. For that reason its figures, which follow, don't count as the crystal's values.", "Bader charges, in e, as each element's mean: La +0.05 and Y −0.12.", "Where an element's atoms differ, their charges by site are: La1 +0.06, La2 −0.21, La3 +0.17, Y1 +0.04 and Y2 −0.19.", "The atoms' regions have mean volumes, in Å³, of: La 37.6 and Y 35.6.", "The remaining notes are on the crystal's structure and ground state.", "The crystal's relaxation began in space group C2/m with 10 atoms in the primitive cell, and ended within 0.03 Å of the higher symmetry of space group Immm.", "In its magnetic order, a distortion shifts atoms by up to 0.05 Å, which is averaged out in the structure that is given."]}, "run_times": {"this_property": ["Our DFT code, r²SCAN single point with Bader charges (20 atoms, 135 k-points, spin-polarised): 15 min on 16 vCPUs (AMD EPYC).", "Our DFT code, r²SCAN single point with Bader charges (20 atoms, 135 k-points, spin-polarised): 34 min on 32 vCPUs (Intel Xeon).", "Together these used 22 vCPU-hours."]}}